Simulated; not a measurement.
{"property": "formation energy and charge levels of a defect in a 2D semiconductor or insulator", "host": "monolayer WSe₂ (2H)", "formula": "WSe2", "defect": "an adatom of Cu", "symbol": "Cu_ad", "series": ["Adatoms on monolayer WSe₂, with what is put in changing", "Monolayers with Cu as an adatom, with the host changing", "Cu_ad in monolayer WSe₂, with the biaxial strain changing"], "method": "Plane-wave PAW DFT in our DFT code, on a free-standing monolayer that repeats only in its plane, with no symmetry and no vibrations. r²SCAN+rVV10 made 77 rough relaxations in a cell of 48 sites at one k-point, from different sites, remade bonds, random moves and net spins, and from the lowest neutral shapes among 120 relaxations in the learned potential PET-MAD and in another. r²SCAN+rVV10 relaxed the lowest few at each charge in the main cell of 108 sites at Γ, and HSE06, which has no dispersion here, relaxed the lowest few of those, and each charge's shape at the next. r²SCAN+rVV10 also tried HSE06's lowest. rev-vdW-DF2 relaxed only r²SCAN+rVV10's lowest, or failing that HSE06's. Each of these three functionals has its own lattice, which is held. Forces were brought under 0.025 eV/Å. The charges from −2 to +2 were tried. The screened hybrid is a single point on HSE06's structure. It is r²SCAN with a share of exact exchange that follows the sheet's calculated screening, from 6% at short range to 100% at long range. Spin–orbit coupling is only in the values that name it, which are single points with any moment along the normal. Each listed charge's lowest state in the main cell was tested by our DFT code's search for lower electronic states. A charged cell is corrected to a lone defect by our own form of the dielectric-slab correction (after Komsa and others, Phys. Rev. X 4, 031044), with r²SCAN+rVV10's static polarisabilities and the far atoms' potentials.", "lab_check_and_known_error": "This kind missed its lab check for levels, sites and ionisation energies, and passed it for the type of doping. The levels were measured by tunnelling in Mo and W dichalcogenides on substrates, while these sheets are free, and are themselves uncertain by 0.1 to 0.35 eV. With spin–orbit shifts added, HSE06's one-electron levels missed 21 measured depths by 0.30 eV on average (14% of the gap, against a mark of 10%), mostly by being shallower, and ordered 87% of clearly different pairs rightly. Its charge transition levels missed 12 by 0.29 eV (15%), the screened hybrid's by 0.27 (14%), and both ordered only 55% rightly. HSE06 had the measured type of doping in 24 of 26 cases, and the site, shape or spin in 10 of 14, some of them measured on thicker crystals, and two hosts' ionisation energies missed by 3% on average. Before doubtful measurements were set aside those were 25 of 29, 10 of 15 and, for three hosts, 6%. No formation energy was checked against a measurement. In r²SCAN+rVV10, and mostly in Mo and W dichalcogenides, a cell about twice as large moved formation energies and levels by 0.02 eV on average (under 1% of the mean energy or gap), though a shallow carrier's can move by 0.2. In that functional VASP repeated 49 formation energies to 0.02 eV on average (0.7% of their mean size), and 99 levels to under 0.01 eV (0.3% of the gap). In 59 cases from across this kind, a search with three times the starts found an HSE06 state that was over 0.1 eV lower (4% of a typical gap) at 10 of 195 charges, by up to 0.85 eV, though at none in a Mo or W dichalcogenide.", "definitions": "A defect counts as named while its guests stay near their sites and no other atom leaves its own by most of a bond. Other defects of the same atoms, such as swaps, weren't searched in full. Charge transition levels are thermodynamic, between the lowest shapes and spins found at each charge, and include the weakly screened energy of charging a sheet in vacuum. Of the band gaps, only the screened hybrid's and G₀W₀'s have that energy too, so a level just beyond another method's edge (a negative depth) can be inside a free sheet's gap. The screened hybrid's depths can be a few tenths of an eV too large, as its gap is mostly wider than G₀W₀'s and lacks spin–orbit coupling. A substrate or a dielectric would narrow the gap, and make donors and acceptors shallower. A carrier spreads over the cell if its mean weight on the outer half of the atoms is over 60% of that on all. A charge that is only such a carrier isn't counted, and a method that doesn't hold a charge has no value for its levels. A defect that is positive at mid-gap acts as a donor, and one that is negative as an acceptor, while a neutral one may still be a deep trap. There two charges are given where a level lies within 0.1 eV, and a neutral defect's spread carrier counts as given up. The screening length is 2π times the in-plane polarisability. One-electron levels are Kohn–Sham eigenvalues above that method's valence band, aligned by the far atoms with no charge correction. They're among the ten bands on either side of the last filled one, less those that spread over the cell. Without spin or spin–orbit coupling each holds two electrons. HSE06's solid reservoirs have r²SCAN+rVV10's cells, which are scaled to its own minimum unless they hold layers, chains or molecules. In a limit that is rich in one of the host's elements, the monolayer sets the other's, and no further compound is considered. A method in which the monolayer is unstable against its elements has no such limits. Heights count from the bent sheet, and nearest atoms are in Å from the defect's middle, with z along the normal. Moments are Hirshfeld's. A small v is a vacancy.", "notes": ["At the charge +2, r²SCAN+rVV10 didn't hold a further hole at the defect.", "At the charge -2, r²SCAN+rVV10 didn't hold a further electron at the defect."], "host_values": {"lattice_constants_Å": {"HSE06": [3.287], "r²SCAN+rVV10": [3.299], "rev-vdW-DF2": [3.304]}, "bonds_in_HSE06_Å": {"W–Se": [2.52]}, "band_gap_eV": {"HSE06": 2.08, "screened hybrid": 2.58, "r²SCAN+rVV10": 1.7, "rev-vdW-DF2": 1.6, "r²SCAN+rVV10 with spin–orbit coupling": 1.41, "G₀W₀ from r²SCAN, on HSE06's structure": 2.35}, "valence_band_from_the_vacuum_eV": {"HSE06": -5.47, "screened hybrid": -5.77, "r²SCAN+rVV10": -5.34, "rev-vdW-DF2": -5.31, "r²SCAN+rVV10 with spin–orbit coupling": -5.09}, "static_screening_length_in_r²SCAN+rVV10_Å": 44.1, "formation_energy_eV_per_formula_unit": {"HSE06": -1.94, "r²SCAN+rVV10": -1.62, "rev-vdW-DF2": -1.48}}, "formation_energy_when_neutral_eV": {"from fcc Cu": {"HSE06": 2.51, "r²SCAN+rVV10": 2.81, "rev-vdW-DF2": 2.58}}, "energy_released_as_the_free_neutral_atom_joins_the_sheet_eV": {"HSE06": 0.57, "r²SCAN+rVV10": 1.33, "rev-vdW-DF2": 1.01}, "charge_with_the_Fermi_level_at_mid_gap": {"HSE06": "+1", "screened hybrid": "+1", "r²SCAN+rVV10": "+1 or 0", "rev-vdW-DF2": "0"}, "charges_stable_within_the_gap": {"HSE06": [1, 0], "screened hybrid": [1, 0, -1]}, "charge_transition_levels": [{"transition": "(+1/0)", "from_the_vacuum_eV": {"HSE06": -4.29, "screened hybrid": -4.37, "r²SCAN+rVV10": -4.43, "rev-vdW-DF2": -4.62, "r²SCAN+rVV10 with spin–orbit coupling": -4.43}, "above_the_valence_band_eV": {"HSE06": 1.19, "screened hybrid": 1.4, "r²SCAN+rVV10": 0.91, "rev-vdW-DF2": 0.69, "r²SCAN+rVV10 with spin–orbit coupling": 0.66}, "below_the_conduction_band_eV": {"HSE06": 0.89, "screened hybrid": 1.18, "r²SCAN+rVV10": 0.79, "rev-vdW-DF2": 0.91, "r²SCAN+rVV10 with spin–orbit coupling": 0.76}}, {"transition": "(0/-1)", "from_the_vacuum_eV": {"HSE06": -3.35, "screened hybrid": -3.35, "r²SCAN+rVV10": -3.41, "rev-vdW-DF2": -3.74, "r²SCAN+rVV10 with spin–orbit coupling": -3.43}, "above_the_valence_band_eV": {"HSE06": 2.12, "screened hybrid": 2.42, "r²SCAN+rVV10": 1.93, "rev-vdW-DF2": 1.58, "r²SCAN+rVV10 with spin–orbit coupling": 1.66}, "below_the_conduction_band_eV": {"HSE06": -0.05, "screened hybrid": 0.16, "r²SCAN+rVV10": -0.23, "rev-vdW-DF2": 0.02, "r²SCAN+rVV10 with spin–orbit coupling": -0.25}}], "agreement_of_the_methods": "HSE06, r²SCAN+rVV10 and rev-vdW-DF2 agree on the sign of the formation energy from the elements, and span 0.30 eV, or 11% of the largest. HSE06, screened hybrid, r²SCAN+rVV10 and rev-vdW-DF2 disagree on its charge at mid-gap, though a level lies close to there. From the vacuum, the 4 functionals' (+1/0) levels span 0.33 eV, or 16% of HSE06's gap. From the vacuum, the 4 functionals' (0/-1) levels span 0.39 eV, or 19% of HSE06's gap.", "states": [{"charge": 1, "method": "HSE06", "net_spin_μB": 0, "structure": "One Cu lies 1.26 Å beyond the sheet's outer plane of atoms, in line with a site of W along the normal, with 3 Se at 2.36 Å and 1 W at 2.88 Å.", "Bader_charges_e": ["Cu +0.49"], "one_electron_levels_in_the_gap_eV": {"HSE06": ["1.72: empty, 38% on W, 33% on Cu, 30% on Se"], "r²SCAN+rVV10 with spin–orbit coupling": ["1.08 (×2): empty"]}, "charge_correction_eV": 0.82, "nearest_atoms": ["Cu 0.00 0.00 2.96", "Se 0.00 2.00 1.72", "Se 1.73 -1.00 1.72", "Se -1.73 -1.00 1.72", "W 0.00 0.00 0.08"]}, {"charge": 0, "method": "HSE06", "net_spin_μB": 1, "structure": "One Cu lies 1.56 Å beyond the sheet's outer plane of atoms, in line with a site of W along the normal, with 3 Se at 2.47 Å and 1 W at 3.20 Å.", "largest_moments_μB": ["Cu 0.39", "W 0.16"], "Bader_charges_e": ["Cu +0.23"], "one_electron_levels_in_the_gap_eV": {"HSE06": ["1.38: up, filled, 38% on Cu, 34% on W, 28% on Se", "2.03: down, empty, 43% on W, 37% on Se, 21% on Cu"], "r²SCAN+rVV10 with spin–orbit coupling": ["0.98: filled"]}, "nearest_atoms": ["Cu 0.00 0.00 3.24", "Se -1.68 -0.97 1.71", "Se 0.00 1.94 1.71", "Se 1.68 -0.97 1.71", "W 0.00 0.00 0.05"], "next_states_found": [{"higher_by_eV": {"HSE06": 0.04}, "net_spin_μB": 1, "structure": "One Cu lies 1.79 Å beyond the sheet's outer plane of atoms, in a hollow, with 3 Se at 2.59 Å."}]}, {"charge": -1, "method": "HSE06", "net_spin_μB": 0, "structure": "One Cu lies 1.86 Å beyond the sheet's outer plane of atoms, in a hollow, with 3 Se at 2.61 Å.", "Bader_charges_e": ["Cu +0.01"], "one_electron_levels_in_the_gap_eV": {"HSE06": ["1.56: filled, 37% on W, 32% on Cu, 32% on Se"], "r²SCAN+rVV10 with spin–orbit coupling": ["1.08 (×2): filled"]}, "charge_correction_eV": 0.78, "nearest_atoms": ["Cu 0.00 0.00 3.56", "Se 1.63 0.94 1.75", "Se 0.00 -1.88 1.75", "Se -1.63 0.94 1.75", "W 1.62 -0.94 0.06", "W 0.00 1.88 0.06", "W -1.63 -0.94 0.06"], "next_states_found": [{"higher_by_eV": {"HSE06": 0.09}, "net_spin_μB": 0, "structure": "One Cu lies 1.80 Å beyond the sheet's outer plane of atoms, in line with a site of W along the normal, with 3 Se at 2.57 Å and 1 W at 3.45 Å."}]}], "lowest_neutral_shapes_of_the_search": [{"method": "r²SCAN+rVV10, roughly, in the small cell", "above_the_lowest_eV": 0.0, "net_spin_μB": 1, "structure": "One Cu lies 1.33 Å beyond the sheet's outer plane of atoms, in line with a site of W along the normal, with 3 Se at 2.36 Å and 1 W at 2.96 Å."}, {"method": "r²SCAN+rVV10, roughly, in the small cell", "above_the_lowest_eV": 0.14, "net_spin_μB": 1, "structure": "One Cu lies 1.57 Å beyond the sheet's outer plane of atoms, in a hollow, with 3 Se at 2.46 Å."}], "run_times": ["r²SCAN+rVV10 single point in our DFT code (48 atoms): 18 s on 4 vCPUs (AMD EPYC).", "r²SCAN+rVV10 rough relaxations of the search, up to eight in turn, in our DFT code, 15 runs (49 atoms): 126 to 4,545 s each on 4 vCPUs (AMD EPYC, Intel Xeon).", "relaxations with a learned potential, and not DFT (49 atoms): 5 s on one shared H100.", "relaxations with the learned potential PET-MAD, and not DFT (49 atoms): 93 s on 16 vCPUs (AMD EPYC).", "r²SCAN+rVV10 single point in our DFT code, 5 runs (108 to 109 atoms): 36 to 164 s each on 16 vCPUs (AMD EPYC).", "r²SCAN+rVV10 relaxation in our DFT code, 12 runs (109 atoms): 75 to 938 s each on 16 vCPUs (AMD EPYC, Intel Xeon).", "HSE06 single point in our DFT code (108 atoms): 14 s on one H200.", "HSE06 relaxation in our DFT code, 5 runs (109 atoms): 251 to 816 s each on 16 vCPUs (AMD EPYC).", "HSE06 relaxation in our DFT code, 4 runs (109 atoms): 15 to 25 s each on one H200.", "HSE06 search for a lower electronic state in our DFT code, 3 runs (109 atoms): 41 to 61 s each on one H200.", "r²SCAN+rVV10 search for a lower electronic state in our DFT code, 4 runs (109 atoms): 344 to 713 s each on 16 vCPUs (AMD EPYC, Intel Xeon).", "screened hybrid single point in our DFT code (108 atoms): 24 s on one H100.", "screened hybrid single point with a search for a lower electronic state in our DFT code, 3 runs (109 atoms): 46 to 116 s each on one H200.", "rev-vdW-DF2 single point in our DFT code (108 atoms): 27 s on 16 vCPUs (AMD EPYC).", "rev-vdW-DF2 relaxation with a search for a lower electronic state in our DFT code, 3 runs (109 atoms): 108 to 302 s each on 16 vCPUs (AMD EPYC).", "r²SCAN+rVV10 spin–orbit single point in our DFT code (108 atoms): 14 s on one H100.", "r²SCAN+rVV10 spin–orbit single point with a search for a lower electronic state in our DFT code, 3 runs (109 atoms): 21 to 43 s each on one H200.", "HSE06 search for a lower electronic state in our DFT code (109 atoms): 47 s on one H100.", "HSE06 search for a lower electronic state in our DFT code (109 atoms): 1,511 s on 32 vCPUs (Intel Xeon)."]}